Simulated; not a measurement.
{"formula": "Ba2EuPuO6", "space_group": "P2_1/c", "property": "magnetic ground state among collinear orders", "method": {"name": "r²SCAN", "program": "dft", "known_error": "On compounds of Ce, Yb and the actinides in our tests, it told rightly whether a magnet has a net moment or is an antiferromagnet in 29 of 41, and gave moments to 30 of 43 that have no magnetic order."}, "notes": ["The moments are spins alone, and a site's is that within a sphere whose radius is about 0.4 of its atom's shortest bond.", "A label such as O1 counts that element's sites, in the structure's order.", "The values with spin–orbit coupling rest on a further run, with no atom moved and the spins started along c. All the others leave it out. A small change in an actinide's spin doesn't show that the coupling matters little.", "r²SCAN puts Eu's filled 4f levels too high, which narrows the gap of a compound of divalent Eu or closes it, and its volume can be 5% too small. It also binds trivalent Eu too weakly, by about 0.6 eV for each Eu atom beyond its usual error, in our test against measurement.", "A partly filled 5f shell has several states in r²SCAN, and a calculation can end in one that is up to 0.1 eV per atom above the lowest, with another gap and another ranking of the magnetic orders.", "The moments on plutonium are the spins alone, without the orbital moment, which opposes the spin and is usually as large or larger. The real moments on plutonium, and their order, may be quite different, or they may vanish.", "r²SCAN puts the filled 5f levels of plutonium too high and the empty ones too low, so the real gap may be much wider than r²SCAN's, as it was by 1.5 to 2 eV in our tests of three dioxides."], "caution": "Some of these results are doubtful; see the notes after them.", "structure": {"cell": {"a": 6.211, "b": 6.16, "c": 10.676, "beta": 125.38}, "sites": [["Ba", "4e", 0.2567, 0.016, 0.7502], ["Eu", "2a", 0, 0, 0], ["Pu", "2d", 0.5, 0, 0.5], ["O", "4e", 0.1867, 0.0142, 0.2608], ["O", "4e", 0.2805, 0.7227, 0.0387], ["O", "4e", 0.3219, 0.2388, 0.0425]], "relaxed_in": "r²SCAN", "starting_structure": "a guess, made by putting other elements into another crystal's structure, and relaxing or resizing it with learned potentials"}, "values": {"magnetic_order": "antiferromagnetic", "net_moment_μB_per_formula_unit": 0.0, "site_moments_μB": {"Eu": [5.96, -5.96], "Pu": [2.73, -2.73], "O1": [0.05, -0.05, 0.01, -0.01], "O2": [0.05, -0.05]}, "with_spin_orbit": {"sizes_of_spin_moments_μB": {"Eu": 5.93, "Pu": 2.53}}, "without_it_on_the_same_k_points": {"sizes_of_spin_moments_μB": {"Eu": 5.96, "Pu": 2.73}}}, "ground_state": {"method": "r²SCAN", "program": "dft", "energy_above_hull_meV_per_atom": 0}, "notes_on_the_results": {"notes": ["By their coarse meshes of k-points, the list's energies can be several meV off.", "Learned potentials relaxed some other structures of this formula and put them higher, and DFT didn't calculate them, so one may still be lower.", "Its Eu has a moment of about 6 μB, which marks it as trivalent, or nearly so. The real trivalent ion has no moment in its ground state, since its orbital moment, which is left out here, cancels its spin. r²SCAN also puts its one empty majority-spin 4f level at or just above the Fermi level, which closes any real gap or makes it far too narrow.", "Pu spins are opposed in 3/5 of the Pu–Pu pairs at 6.17 Å and in all at 6.21 Å. Eu spins are opposed in 3/5 of the Eu–Eu pairs at 6.17 Å and in all at 6.21 Å.", "This is the lowest state found from 19 collinear starts. The list's distances and energies, per Eu or Pu atom, are from rougher runs with fewer k-points, on the structure relaxed from parallel spins. With the two compared states relaxed and with the full k-points, this state lies 5.4 meV per Eu or Pu atom below parallel spins. The list leaves out further states, from +1.2 up.", "The ground state's band edges weren't searched for again with spin–orbit coupling, so its gap with that may be too wide."]}}